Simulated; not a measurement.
{"property": "migration barrier of a dopant or an impurity", "host": "BAs", "host_structure": "zinc-blende", "guest": "Si", "defect": "interstitial Si", "charge": 2, "unpaired_electrons": 0, "choice_of_charge": "A rough first look in r²SCAN tried the charges +4, +2 and 0. This one was taken as the lowest of those over part of the gap. It needn't be the stable one at a given Fermi level.", "definition": "The highest point of the lowest path that was found on which the guest can travel without end in at least one direction, counted from the defect's lowest form (a form is a relaxed local minimum), at a fixed charge and spin. As for diffusion in equilibrium, the path needn't pass through that form, though a guest that starts there has to get out of it first. The guest may take a host atom's site while that atom stays beside it (within 3.3 Å for the lowest form, unless the path has a lower one, and about 4.7 Å on the way, or 0.3 Å more in the larger cell). It leaves out the energy to form the defect, and any trapping at others.", "method": "Plane-wave PAW DFT in our DFT code, on the host's r²SCAN lattice, with the supercell fixed and all atoms free. Forms were relaxed from many starts and joined by climbing-image elastic bands, in r²SCAN at 420 eV, in 64 sites with 2×2×2 k-points. The search then went on from its low forms and hops in 216 sites with one mean-value k-point. In all it took 96 relaxations and 73 bands in r²SCAN. r²SCAN's barrier is from single points on the deciding structures, at 520 eV with 2×2×2 k-points. HSE06's adds to each of those the change from r²SCAN to HSE06 in the 64-site cell, where both relaxed the forms and the bands. HSE06 had no search of its own. The barrier has no spin polarisation. Single points at 420 eV, with the searches' k-points, then tested the lowest form and the highest saddle against r²SCAN's triplet and, if that lay under 2.5 eV above, against a start with opposite spins. Warnings about magnetism can come from those. A charged cell has a uniform background, and no correction, which would nearly cancel in a barrier. There is no zero-point, thermal, spin–orbit or added dispersion term.", "known_errors": "Against measured barriers of interstitials, r²SCAN missed 13 in covalent semiconductors, mostly silicon, by 0.11 eV on average (at worst 0.75 too low); 5 of H, Li and He in TiO₂, SnO₂ and In₂O₃ by 0.42 eV on average (at worst 1.15 too low); and 10 loosely measured ones, most in nitrides, by 0.43 eV on average (at worst 1.15 too low). HSE06 did about as well. None was of a halogen or in HfO₂, ZrO₂ or Al₂O₃, and a measured barrier can include trapping or be along a harder direction. The search can miss a lower form or path. A second one, with other random starts and twice the effort, moved 3 of 97 barriers by over 0.1 eV. VASP, on the same structures, came within 0.02 eV of 18 r²SCAN barriers of closed-shell defects in hosts with a gap, on average, and 0.11 at worst.", "doubts": ["Some of these results are doubtful; see the notes after them."], "migration_barrier_eV": {"r2SCAN": 1.64, "HSE06": 1.57}, "r2SCAN_barrier_is_for_travel": "in all three dimensions", "directions": {"about": "These are r²SCAN's as relaxed, and those by extent count from form A. Directions and planes are in the conventional cell, and stand for their equivalents, which together may span more dimensions than one path does. All but the lowest had a lighter search, and so are upper bounds.", "r2SCAN_barriers_by_extent_of_travel_eV": {"in all three dimensions": 1.61}, "if_it_never_rests_on_a_host_site": {"r2SCAN_barrier_eV": 1.56, "from_a_form_whose_r2SCAN_energy_is_eV": 0.05, "which_is": "Si between the sites. Nearest to the guest are 4 B at 2.08 to 2.09 Å and 6 As at 2.55 to 2.56 Å."}}, "path": {"about": "Structures and energies here are r²SCAN's as relaxed, before the final single points, and energies count from form A. A letter stands for all of a form's copies by symmetry, and a hop may be taken either way. Up to five of the lowest forms are listed, with those on the path. Other atoms than those named may lie well off their sites.", "forms": {"A": {"r2SCAN_energy_eV": 0.0, "is": "Si on a site of B, with a displaced B atom 2.1 Å from it. Nearest to the guest are 1 B at 2.15 Å and 4 As at 2.27 to 2.38 Å."}, "B": {"r2SCAN_energy_eV": 0.05, "is": "Si between the sites. Nearest to the guest are 4 B at 2.08 to 2.09 Å and 6 As at 2.55 to 2.56 Å."}, "C": {"r2SCAN_energy_eV": 1.35, "is": "Si on a site of As, with a displaced As atom 2.4 Å from it. Nearest to the guest are 2 B at 1.97 Å, 2 B at 2.31 Å and 1 As at 2.38 Å."}, "D": {"r2SCAN_energy_eV": 1.53, "is": "Si 0.9 Å from a site of B, with a displaced B atom 1.8 Å from it. Nearest to the guest are 1 B at 1.80 Å and 2 As at 2.19 Å."}, "E": {"r2SCAN_energy_eV": 1.57, "is": "Si between the sites, with a displaced As atom 2.2 Å from it. Nearest to the guest are 1 B at 1.90 Å, 1 As at 2.17 Å and 2 B at 2.19 to 2.22 Å."}}, "hops": [{"hop": 1, "between": ["B", "D"], "largest_moves": "Si by 1.7 Å", "r2SCAN_energies_along_it_eV": [0.05, 0.49, 1.29, 1.5, 1.61, 1.53], "is_the_highest": true}], "a_sequence_of_hops_that_repeats": [1, 1], "at_the_highest_saddle": "Nearest to the guest are 1 B at 1.80 Å and 2 As at 2.22 Å.", "r2SCAN_top_of_the_lowest_path_found_that_passes_through_A_as_relaxed_eV": 1.71}, "r2SCAN_as_relaxed_by_sites_in_the_supercell_eV": {"64": 1.76, "216": 1.61, "64, for the larger cell's form and saddle": 1.75}, "structures": {"about": "The cells are the host's r²SCAN ones. The atoms are those within 4.5 Å of the guest, in Å from it, as r²SCAN relaxed them. The saddle needn't lie beside the lowest form.", "space_group": "F-43m (216)", "conventional_cell_ang": [[4.784, 0.0, 0.0], [0.0, 4.784, 0.0], [0.0, 0.0, 4.784]], "supercell_ang": [[0.0, -14.351, 0.0], [-14.351, 0.0, 0.0], [0.0, 0.0, -14.351]], "lowest_form": ["Si 0.00 0.00 0.00", "B -1.55 -1.07 -1.03", "As 1.49 -1.21 -1.21", "As -1.15 1.56 -1.21", "As -1.15 -1.20 1.57", "As 1.39 1.37 1.37", "B -2.22 0.11 -2.27", "B -2.23 -2.28 0.12", "B 0.18 -2.34 -2.34", "B -2.31 2.59 0.13", "B -2.31 0.13 2.59", "B 2.58 0.12 -2.32", "B 2.58 -2.32 0.12", "B 0.17 2.60 -2.34", "B 0.17 -2.35 2.61", "B 0.13 2.52 2.53", "B 2.55 2.53 0.11", "B 2.55 0.11 2.53", "As -1.02 -1.11 -3.53", "As -1.01 -3.54 -1.11", "As -3.45 1.32 1.32", "As 1.35 1.32 -3.48", "As -3.66 -1.08 -1.07", "As 1.35 -3.49 1.32", "As -1.06 3.73 1.32", "As -1.06 1.32 3.73", "As 3.74 1.31 -1.08", "As 3.74 -1.08 1.32", "As 1.35 3.73 -1.08", "As 1.35 -1.08 3.73"], "highest_saddle": ["Si 0.00 0.00 0.00", "B 0.43 1.69 0.43", "As -1.10 -0.72 1.79", "As 1.79 -0.72 -1.10", "As -0.90 2.25 -0.90", "B -2.16 -1.79 0.39", "B 0.38 -1.79 -2.16", "B -1.96 0.68 -1.96", "As -0.84 -2.90 -0.84", "As 1.72 2.22 1.72", "B 2.81 -1.72 0.39", "B 0.39 -1.72 2.81", "As -3.24 -0.49 -0.80", "As -0.80 -0.49 -3.24", "B 2.81 0.78 -2.08", "B -2.08 0.78 2.81", "As 1.56 -2.87 1.56", "B 0.43 3.25 -2.11", "B -2.11 3.25 0.43", "B 2.76 0.75 2.76", "As 1.57 1.95 -3.24", "As -3.24 1.95 1.57", "B 0.37 -4.06 0.37", "As 1.55 -0.44 3.95", "As 3.95 -0.44 1.55", "B 2.85 3.25 0.36", "B 0.36 3.26 2.85"]}, "notes_on_the_results": {"doubts": ["In r²SCAN a form with the displaced host atom further from the guest, or the host further rearranged, lies up to 0.8 eV below the lowest compact form. It isn't the zero here, so the barrier may be too low by that much, or the defect may break up before it travels."]}, "warnings_in_any_run_including_those_set_aside": {"cutoff_below_recommended": "The cutoff of 420 eV is below the recommended 500 eV.", "neb_end_point": "The last end point has a residual force of 0.132 eV/Å, so the barrier from this end point is underestimated.", "barrier_in_doubt": "The path is highest at an end point, so it has no barrier, to the accuracy of force_tolerance.", "lost_moment": "An atom or the cell lost its initial magnetic moment."}, "run_times": ["a first look at one charge, with several r²SCAN relaxations side by side, in our DFT code (65 atoms): 483 s on 16 vCPUs (AMD EPYC).", "a stretch of the search, which is many r²SCAN relaxations and elastic bands, in our DFT code, 7 runs (65 to 217 atoms): 2,199 to 7,554 s each on 16 vCPUs (AMD EPYC, Intel Xeon).", "r²SCAN single point, in our DFT code, 2 runs (65 atoms): 32 to 34 s each on 16 vCPUs (AMD EPYC).", "r²SCAN single point, at the higher cutoff and on the finer mesh, in our DFT code, 5 runs (217 atoms): 200 to 222 s each on 16 vCPUs (AMD EPYC).", "relaxations in r²SCAN and then in HSE06, in our DFT code, 2 runs (65 atoms): 130 to 138 s each on 16 vCPUs (AMD EPYC).", "elastic bands in r²SCAN and then in HSE06, with their ends' relaxations, in our DFT code, 3 runs (65 atoms): 590 to 1,476 s each on 16 vCPUs (AMD EPYC).", "HSE06 single point, in our DFT code (65 atoms): 107 s on 16 vCPUs (AMD EPYC).", "r²SCAN single points that test a closed shell against spin-polarised states, in our DFT code (217 atoms): 568 s on 16 vCPUs (AMD EPYC).", "r²SCAN and HSE06 single points that test a closed shell against spin-polarised states, in our DFT code, 2 runs (65 atoms): 596 s each on 16 vCPUs (AMD EPYC)."]}